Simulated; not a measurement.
{"formula": "ScMg2Ag8", "space_group": "C2/m", "property": "electric field gradients and quadrupole couplings", "method": {"name": "r²SCAN", "program": "dft", "known_error": "In our tests on 74 crystals, 83 quadrupole couplings of various elements lay typically 10% from the measured ones, and within 25% four times in five, though small ones can be far off."}, "notes": ["The gradients are for atoms at rest. Vzz is the tensor's principal value of largest size. A coupling is the size of eQVzz/h, for the isotope's tabulated quadrupole moment Q (Stone, IAEA, INDC(NDS)-0833, 2021). A site's number counts its element's sites in the structure's order."], "caution": "Some of these results are doubtful; see the notes after them.", "structure": {"cell": {"a": 14.823, "b": 4.131, "c": 6.639, "beta": 106.43}, "sites": [["Sc", "2a", 0, 0, 0], ["Mg", "4i", 0.2757, 0, 0.3499], ["Ag", "4i", 0.0946, 0, 0.4576], ["Ag", "4i", 0.1809, 0, 0.9094], ["Ag", "4i", 0.3611, 0, 0.8103], ["Ag", "4i", 0.4568, 0, 0.2741]], "relaxed_in": "r²SCAN", "starting_structure": "a calculated one from the Alexandria database"}, "values": {"sites": {"Sc": {"Vzz_1e21_V_per_m2": -0.76, "asymmetry": 0.17, "Vzz_axis": "along b", "isotope": "45Sc", "quadrupole_coupling_size_MHz": 4.07, "highest_NQR_line_MHz": 0.869}, "Mg": {"Vzz_1e21_V_per_m2": 0.38, "asymmetry": 0.54, "isotope": "25Mg", "quadrupole_coupling_size_MHz": 1.85, "highest_NQR_line_MHz": 0.528}, "Ag1": {"Vzz_1e21_V_per_m2": 2.67, "asymmetry": 0.94}, "Ag2": {"Vzz_1e21_V_per_m2": 1.72, "asymmetry": 0.44}, "Ag3": {"Vzz_1e21_V_per_m2": -4.8, "asymmetry": 0.58}, "Ag4": {"Vzz_1e21_V_per_m2": -2.35, "asymmetry": 0.23}}}, "ground_state": {"method": "r²SCAN", "program": "dft", "energy_above_hull_meV_per_atom": 24, "magnetic_order": "none"}, "notes_on_the_results": {"notes": ["At Sc, a coarser mesh of k-points changes the gradient by 9%.", "At Mg, Ag1, Ag2, Ag3 and Ag4, a coarser mesh of k-points may change the gradient by up to a quarter, or by 0.04 × 10²¹ V/m² where it is small.", "Where the asymmetry is near 1, Vzz's sign and axis say little."]}, "run_times": {"this_property": ["r²SCAN single point with electric field gradients, 2 runs (11 atoms): 15 s (450 k-points) and 25 s (1,024 k-points) on 16 vCPUs (AMD EPYC)."]}}